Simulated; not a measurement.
{"material": "HfO2 with Pb on 3.12% of the cation sites and compensating vacancies on 1.56% of the O sites, stress-free", "series": ["HfO2 with 1 X on cation sites and 1 anion vacancy, in a cell of 32 formula units, stress-free: the element X changes", "Fluorite oxides with 1 Pb on cation sites and 1 anion vacancy, in a cell of 32 formula units, stress-free: the host changes", "HfO2 with n Pb on cation sites and n anion vacancies, in a cell of 32 formula units, stress-free: the number n changes"], "method": "Plane-wave PAW DFT in our DFT code, with static nuclei, in a neutral periodic cell of 32 formula units, Hf31PbO63. Structures were searched with the learned potential PET-MAD, which also proposed the steps, and relaxed on r²SCAN+rVV10's forces at the k-point (¼, ¼, ¼). Values in r²SCAN, PBEsol and LDA are each relaxed again in that functional, on its own lattice, and HSE06's are single points on the r²SCAN+rVV10 structures. Energies, gaps and charges are taken on four k-points that include Γ, after a search for lower electronic states, which also tries spin in the main method, and in the others if the gap is narrow. A gap is between the last filled and the first empty level there, a defect's included. The smooth cutoff is centred at 570 eV, or 510 eV in HSE06. The cell's edges are free and its angles held. The polar phase's long axis is a, its polar and spacer layers alternate along b, and its polar axis is c. Space groups are those of the pure oxides. The starting state was tested for a plateau by relaxing its atoms further, towards 0.001 eV/Å, and then its cell if they moved, and any fall of over 0.5 meV per formula unit was kept. The reversed states and any minimum on a route weren't tested so. The cations are in one fixed quasi-random arrangement. Coordinations are Hoppe's effective ones, with their weighted bond lengths. The dopants' and vacancies' sites aren't searched again in the reversed state, so it can differ in energy. Uniform reversal is a climbing elastic band on which the rows of anions along c are held in step, as is the ions' net shift along a and b. The atoms are otherwise free. A barrier is its top over the starting state. That top wasn't tested for a second unstable direction, so a lower way may lie beside it. The polarisation is half the charge that a reversal moves along c, by Berry phases. Those phases, and the images' and the reversed state's energies, are at (¼, ¼, ¼). The steepest slope is the field along c at which the band's own path would run downhill throughout. Nothing is relaxed in a field, so it only estimates the intrinsic coercive field. Real films switch by nuclei and moving walls, at lower fields. The free path holds no atoms, and its barrier depends on the cell's size. It was searched with PET-MAD, on which its way between the saddles rests. The other methods have only the saddle that is highest in the main one.", "known_errors": ["The checks against measurements give mean differences, for r²SCAN+rVV10 unless another method is named. Our marks were set beforehand. A value's is in brackets, and changes between compositions or stresses have to be within 50% of their size, with 80% going the right way.", "The polarisation by the tetragonal route, against spontaneous ones inferred from Y-doped HfO2 films: 12% off on 3 values (mark 20%). This met our marks.", "That polarisation, against √3 times the remanent one of (111) HfO2 films with Ce, Y or Zr: 2.1 times as large on 5 values (mark 20%); the changes are 46% off; 2 of 2 go the right way. This missed our marks. A remanent value counts only the part of a film that is polar and switches.", "The steepest slope of a uniform reversal's energy against its polarisation, on the route where it's least, against the coercive fields along c of (111) HfO2 films with Ce, Y or Zr: 7.7 times as large on 5 values (mark 50%). This missed our marks. Films switch by nuclei and moving walls.", "Barriers have no measured values. Other dopants weren't checked, nor the effects of vacancies or strain.", "VASP's r²SCAN+rVV10 differs by 4% on 22 barriers (of 74 meV per formula unit on average).", "In undoped crystals, on 24 barriers (of 106 meV per formula unit on average), the differences from the RPA are 5% for r²SCAN+rVV10, 7% for r²SCAN, 5% for PBEsol, 9% for LDA and 12% for HSE06.", "The free path is searched twice, the second time harder, and the lower sound one is kept. ", "Our DFT code warns that the Berry phases' mesh is coarse, but 2×2×4 k-points changed 15 polarisations by 0.3% at most.", "Another quasi-random arrangement of the dopants changed 48 uniform barriers by 11% on average, and 37 meV per formula unit at most."], "starting_state": {"r²SCAN+rVV10": {"a_b_c_A": [5.247, 5.014, 5.061], "volume_per_cation_site_A3": 33.28, "by_element": {"Pb": {"coordination": 5.9, "bond_A": 2.418, "bader_charge_e": 1.36}, "Hf": {"coordination": 6.7, "bond_A": 2.129, "bader_charge_e": 2.73}, "O": {"coordination": 3.4, "bond_A": 2.13, "bader_charge_e": -1.36}}, "mean_anion_shifts_from_fluorite_A": {"tetragonal_along_a": 0.351, "polar_along_c": 0.284, "antipolar_along_c": 0.288}}, "gap_eV": {"r²SCAN+rVV10": 3.54}}, "uniform_reversal": {"by the tetragonal structure": {"motion": "The threefold oxygens go back through their fluorite sites, and the same layers end polar.", "barrier_meV_per_formula_unit": {"r²SCAN+rVV10": 85.2, "r²SCAN": 83.3, "PBEsol": 78.4, "LDA": 77.5, "HSE06": 78.1}, "polarisation_uC_per_cm2": {"r²SCAN+rVV10": 49.2, "r²SCAN": 47.2, "PBEsol": 49.6, "LDA": 52.0}, "steepest_slope_as_a_field_there_and_back_MV_per_cm": {"r²SCAN+rVV10": [16.8, 11.2], "r²SCAN": [16.3, 10.5], "PBEsol": [16.1, 10.8], "LDA": [15.8, 11.0]}, "reversed_state's_energy_meV_per_formula_unit": {"r²SCAN+rVV10": 44.1, "r²SCAN": 42.0, "PBEsol": 39.1, "LDA": 40.8}, "r²SCAN+rVV10": {"tetragonal_minimum": "none, so the band may pass by other structures", "anions'_mean_travel_against_the_cations_A": 0.528, "effective_charge_of_an_anion_over_that_travel_e": -1.97, "images": {"charge_switched_uC_per_cm2": [0.0, 6.4, 12.7, 19.6, 27.4, 36.6, 47.5, 59.5, 67.9, 77.8, 85.4, 92.0, 98.3], "energy_meV_per_formula_unit": [0.0, 7.7, 27.2, 50.5, 69.1, 77.8, 80.4, 83.4, 85.1, 79.4, 65.4, 50.6, 44.1], "largest_force_left_eV_per_A": 0.03}}, "top": {"r²SCAN+rVV10": {"a_b_c_A": [5.21, 5.063, 5.063], "volume_per_cation_site_A3": 33.39, "by_element": {"Pb": {"coordination": 6.1, "bond_A": 2.406, "bader_charge_e": 1.36}, "Hf": {"coordination": 6.3, "bond_A": 2.125, "bader_charge_e": 2.73}, "O": {"coordination": 3.2, "bond_A": 2.128, "bader_charge_e": -1.37}}, "mean_anion_shifts_from_fluorite_A": {"tetragonal_along_a": 0.291, "polar_along_c": -0.074, "antipolar_along_c": -0.054}}, "gap_eV": {"r²SCAN+rVV10": 3.45, "HSE06": 4.19}}}, "with the layers changing roles": {"motion": "The spacer layers turn polar as the polar ones turn into spacers. Halfway is the Pbcn structure, or the tetragonal one where the antipolar shift vanishes.", "barrier_meV_per_formula_unit": {"r²SCAN+rVV10": 96.7, "r²SCAN": 70.6, "PBEsol": 93.3, "HSE06": 58.1}, "HSE06_along_the_band": {"about": "The r²SCAN+rVV10 top is image 8, where the start is 0. HSE06 was run on each inner image whose r²SCAN+rVV10 energy over the start is positive and exceeds 80% of HSE06's at that top, and its highest counts as its top. Its own path wasn't relaxed.", "energy_by_image_meV_per_formula_unit": {"2": 30.8, "3": 43.9, "4": 39.1, "5": 21.8, "6": 7.5, "7": 27.6, "8": 54.7, "9": 58.1, "10": 47.6}}, "another_way": "In r²SCAN+rVV10 this band keeps an antipolar shift halfway, as the Pbcn structure does. A second band to the same state, begun by the tetragonal structure, has a barrier of 84.8 meV per formula unit. So this route's other values aren't for the lowest way to that state.", "polarisation_uC_per_cm2": {"r²SCAN+rVV10": 50.8, "r²SCAN": 48.4, "PBEsol": 50.9, "LDA": 53.7}, "steepest_slope_as_a_field_there_and_back_MV_per_cm": {"r²SCAN+rVV10": [16.4, 14.1], "r²SCAN": [17.8, 13.0], "PBEsol": [15.8, 13.8]}, "reversed_state's_energy_meV_per_formula_unit": {"r²SCAN+rVV10": 26.1, "r²SCAN": 24.2, "PBEsol": 24.6, "LDA": 27.2}, "no_field": "In LDA the band takes another way, or is too irregular for one.", "antipolar_shift_near_halfway_A": {"r²SCAN+rVV10": 0.4, "r²SCAN": 0.4, "PBEsol": 0.4, "LDA": 0.03}, "r²SCAN+rVV10": {"anions'_mean_travel_against_the_cations_A": 0.551, "effective_charge_of_an_anion_over_that_travel_e": -1.94, "images": {"charge_switched_uC_per_cm2": [0.0, 10.0, 20.8, 30.9, 39.8, 46.7, 50.9, 55.9, 65.5, 72.1, 80.9, 91.6, 101.5], "energy_meV_per_formula_unit": [0.0, 15.7, 51.7, 78.0, 86.3, 80.4, 74.7, 84.4, 96.7, 91.0, 69.8, 39.6, 26.1], "largest_force_left_eV_per_A": 0.05}}, "top": {"r²SCAN+rVV10": {"a_b_c_A": [5.498, 5.006, 5.128], "volume_per_cation_site_A3": 35.28, "by_element": {"Pb": {"coordination": 5.4, "bond_A": 2.383, "bader_charge_e": 1.37}, "Hf": {"coordination": 5.7, "bond_A": 2.083, "bader_charge_e": 2.73}, "O": {"coordination": 2.9, "bond_A": 2.086, "bader_charge_e": -1.37}}, "mean_anion_shifts_from_fluorite_A": {"tetragonal_along_a": 0.474, "polar_along_c": -0.08, "antipolar_along_c": 0.313}}, "gap_eV": {"r²SCAN+rVV10": 3.78, "HSE06": 4.52}}}, "across the cation planes": {"motion": "The threefold oxygens go on through a plane of cations, by the Pbcm structure. That moves charge the opposite way to the other two routes.", "barrier_meV_per_formula_unit": {"r²SCAN+rVV10": 158.3, "r²SCAN": 170.1, "PBEsol": 156.7, "LDA": 156.6, "HSE06": 188.8}, "polarisation_uC_per_cm2": {"r²SCAN+rVV10": 66.3, "r²SCAN": 67.7, "PBEsol": 66.1, "LDA": 65.7}, "steepest_slope_as_a_field_there_and_back_MV_per_cm": {"r²SCAN+rVV10": [16.8, 16.8], "r²SCAN": [20.0, 18.0], "PBEsol": [20.7, 18.6], "LDA": [17.5, 17.4]}, "reversed_state's_energy_meV_per_formula_unit": {"r²SCAN+rVV10": 0.0, "r²SCAN": 0.0, "PBEsol": 0.0, "LDA": 0.0}, "r²SCAN+rVV10": {"anions'_mean_travel_against_the_cations_A": 0.676, "effective_charge_of_an_anion_over_that_travel_e": -2.07, "images": {"charge_switched_uC_per_cm2": [0.0, 8.1, 19.7, 34.2, 49.9, 66.2, 82.6, 98.4, 112.9, 124.4, 132.5], "energy_meV_per_formula_unit": [0.0, 10.4, 44.7, 95.1, 140.1, 158.1, 140.0, 94.9, 44.6, 10.5, 0.0], "largest_force_left_eV_per_A": 0.05}}, "top": {"r²SCAN+rVV10": {"a_b_c_A": [5.272, 4.967, 4.96], "volume_per_cation_site_A3": 32.47, "by_element": {"Pb": {"coordination": 5.5, "bond_A": 2.4, "bader_charge_e": 1.35}, "Hf": {"coordination": 6.1, "bond_A": 2.11, "bader_charge_e": 2.71}, "O": {"coordination": 3.0, "bond_A": 2.1, "bader_charge_e": -1.36}}, "mean_anion_shifts_from_fluorite_A": {"tetragonal_along_a": 0.361, "polar_along_c": 0.61, "antipolar_along_c": 0.61}}, "gap_eV": {"r²SCAN+rVV10": 3.54}}}}, "easiest_uniform_route": {"r²SCAN+rVV10": "with the layers changing roles or by the tetragonal structure (within 2 meV)", "r²SCAN": "with the layers changing roles", "note": "r²SCAN+rVV10 counts the second band with the layers changing roles. The other methods have only the first bands."}, "lowest_free_path_found": {"search": "PET-MAD relaxed 14 paths, towards 3 reversed states. The one that was kept, by its r²SCAN+rVV10 top, began as the route across the cation planes, taken by single rows of oxygen. It has 7 high summits in PET-MAD, of which r²SCAN+rVV10 refined 1. No path began from the second, lower band with the layers changing roles, which might have led to a lower one.", "barrier_meV_per_formula_unit": {"r²SCAN+rVV10": 57.5, "r²SCAN": 61.8, "PBEsol": 56.0, "LDA": 55.4}, "PET-MAD": {"deepest_well_on_the_way_under_both_polar_states_meV_per_formula_unit": 11}, "r²SCAN+rVV10": {"barrier_eV_per_cell": 1.84, "barrier_over_the_lowest_uniform_one": 0.68, "rows_of_oxygen_at_the_top": {"under a fifth of the way": 5, "on their way": 3, "over four fifths of the way": 0}}, "top": {"r²SCAN+rVV10": {"a_b_c_A": [5.235, 4.988, 5.061], "volume_per_cation_site_A3": 33.04, "by_element": {"Pb": {"coordination": 5.9, "bond_A": 2.424, "bader_charge_e": 1.36}, "Hf": {"coordination": 6.6, "bond_A": 2.127, "bader_charge_e": 2.72}, "O": {"coordination": 3.3, "bond_A": 2.126, "bader_charge_e": -1.36}}, "mean_anion_shifts_from_fluorite_A": {"tetragonal_along_a": 0.351, "polar_along_c": 0.445, "antipolar_along_c": 0.452}}, "gap_eV": {"r²SCAN+rVV10": 3.54, "HSE06": 4.31}}}, "changes": {"from": "HfO2, stress-free", "the barrier to uniform reversal by the tetragonal structure, in meV per formula unit": {"r²SCAN+rVV10": -0.4, "r²SCAN": -1.3, "PBEsol": -1.4, "LDA": -1.4, "HSE06": -2.1, "methods_agree_on_the_sign": "too close to tell"}, "the barrier to uniform reversal with the layers changing roles, in meV per formula unit": {"r²SCAN+rVV10": 3.9, "r²SCAN": 5.1, "PBEsol": 3.0, "HSE06": 6.1, "methods_agree_on_the_sign": "yes among these, but there is no value in LDA"}, "the barrier to uniform reversal across the cation planes, in meV per formula unit": {"r²SCAN+rVV10": -9.4, "r²SCAN": -11.9, "PBEsol": -13.8, "LDA": -9.6, "HSE06": -11.3, "methods_agree_on_the_sign": "yes"}, "the barrier on the lowest free path found, in meV per formula unit": {"r²SCAN+rVV10": -3.4, "r²SCAN": -3.6, "PBEsol": -4.0, "methods_agree_on_the_sign": "yes"}, "the polarisation that reverses by the tetragonal structure, in μC/cm²": {"r²SCAN+rVV10": -4.7, "r²SCAN": -5.0, "PBEsol": -4.8, "LDA": -4.9, "methods_agree_on_the_sign": "yes"}, "the polarisation that reverses across the cation planes, in μC/cm²": {"r²SCAN+rVV10": -1.9, "r²SCAN": -1.6, "PBEsol": -1.6, "LDA": -1.7, "methods_agree_on_the_sign": "yes"}}, "r²SCAN+rVV10_structure_at_the_top_by_the_tetragonal_structure": {"cell_A": [[10.42, 0.0, 0.0], [0.0, 10.126, 0.0], [0.0, 0.0, 10.126]], "fractional_positions": {"Pb": "0.9834 0.9798 0.0002", "Hf": "0.0037 0.0035 0.5257; 0.9980 0.2411 0.2641; 0.0066 0.2525 0.7756; 0.9984 0.5044 0.0270; 0.9979 0.4960 0.5146; 0.9977 0.7519 0.2740; 0.0224 0.7336 0.7642; 0.2469 0.0020 0.2696; 0.2597 0.0077 0.7769; 0.2423 0.2465 0.0252; 0.2434 0.2532 0.5217; 0.2528 0.5046 0.2753; 0.2637 0.5063 0.7817; 0.2477 0.7474 0.0313; 0.2494 0.7573 0.5235; 0.4953 0.0062 0.0282; 0.4907 0.0054 0.5244; 0.5000 0.2454 0.2768; 0.5080 0.2554 0.7738; 0.4951 0.5046 0.0280; 0.4920 0.5030 0.5232; 0.5049 0.7473 0.2804; 0.5143 0.7521 0.7723; 0.7538 0.0007 0.2759; 0.7489 0.0183 0.7617; 0.7383 0.2434 0.0269; 0.7490 0.2558 0.5190; 0.7556 0.5002 0.2767; 0.7626 0.5100 0.7756; 0.7383 0.7411 0.0322; 0.7551 0.7566 0.5269", "O": "0.1450 0.1266 0.1519; 0.0964 0.1285 0.3964; 0.1522 0.1172 0.6411; 0.1118 0.1261 0.8897; 0.0872 0.3635 0.1304; 0.1501 0.3764 0.3857; 0.0892 0.3625 0.6286; 0.1633 0.3672 0.8809; 0.1441 0.6165 0.1463; 0.0999 0.6292 0.3985; 0.1551 0.6237 0.6508; 0.1119 0.6160 0.8992; 0.1046 0.8647 0.1520; 0.1520 0.8808 0.3995; 0.0992 0.8687 0.6408; 0.1695 0.8594 0.8820; 0.3923 0.1358 0.1456; 0.3474 0.1290 0.3957; 0.3992 0.1385 0.6457; 0.3565 0.1376 0.8971; 0.3368 0.3922 0.1311; 0.4014 0.3820 0.3866; 0.3391 0.3913 0.6334; 0.4136 0.3941 0.8809; 0.3949 0.6357 0.1496; 0.3499 0.6305 0.3987; 0.4061 0.6375 0.6476; 0.3603 0.6390 0.8995; 0.3441 0.8919 0.1312; 0.4018 0.8797 0.3891; 0.3479 0.8892 0.6359; 0.4241 0.8941 0.8787; 0.6405 0.1101 0.1473; 0.5984 0.1170 0.3954; 0.6452 0.1345 0.6435; 0.6014 0.1238 0.8962; 0.5834 0.3545 0.1279; 0.6518 0.3636 0.3798; 0.5927 0.3770 0.6348; 0.6647 0.3717 0.8834; 0.6417 0.6078 0.1489; 0.6011 0.6166 0.3976; 0.6571 0.6345 0.6512; 0.6080 0.6252 0.9001; 0.5871 0.8563 0.1307; 0.6537 0.8641 0.3876; 0.6020 0.8836 0.6416; 0.6903 0.8759 0.8901; 0.8843 0.1267 0.1459; 0.8483 0.1283 0.3968; 0.8999 0.1337 0.6429; 0.8458 0.1526 0.8807; 0.8378 0.3828 0.1305; 0.9009 0.3789 0.3827; 0.8395 0.3912 0.6303; 0.9173 0.4066 0.8731; 0.8945 0.6235 0.1512; 0.8488 0.6280 0.4003; 0.9078 0.6284 0.6434; 0.8637 0.6593 0.8936; 0.8373 0.8635 0.1522; 0.9027 0.8820 0.3935; 0.8544 0.8840 0.6498"}}, "notes_on_the_results": {"doubts": ["In LDA the band with the layers changing roles settled on another way than in r²SCAN+rVV10, so its top (79.1 meV per formula unit) isn't counted as this route's barrier."]}, "run_times": ["tighter r²SCAN+rVV10 relaxations of the phases in our DFT code, 5 runs (95 atoms): 70 to 100 s each on 8 vCPUs (AMD EPYC, Intel Xeon).", "one route's r²SCAN+rVV10 relaxations and elastic bands in our DFT code, with starts and steps from PET-MAD, 4 runs (95 atoms): 1,239 to 2,409 s each on 8 vCPUs (Intel Xeon).", "a search for paths with PET-MAD, and its r²SCAN+rVV10 saddles in our DFT code, 2 runs (95 atoms): 1,343 to 1,403 s each on 16 vCPUs (Intel Xeon, Intel Xeon 6975P-C).", "r²SCAN+rVV10 single points in our DFT code, with a search for lower electronic states and Bader charges (95 atoms): 1,937 s on 16 vCPUs (AMD EPYC 9755).", "the phases, bands and saddle relaxed again in r²SCAN, in our DFT code, with steps from PET-MAD (95 atoms): 5,813 s on 8 vCPUs (Intel Xeon).", "tighter r²SCAN relaxations of the phases in our DFT code (95 atoms): 1,172 s on 8 vCPUs (Intel Xeon).", "r²SCAN single points in our DFT code, with a search for lower electronic states (95 atoms): 445 s on 16 vCPUs (AMD EPYC).", "the phases, bands and saddle relaxed again in PBEsol, in our DFT code, with steps from PET-MAD (95 atoms): 4,092 s on 8 vCPUs (Intel Xeon).", "tighter PBEsol relaxations of the phases in our DFT code (95 atoms): 205 s on 8 vCPUs (AMD EPYC).", "PBEsol single points in our DFT code, with a search for lower electronic states (95 atoms): 226 s on 16 vCPUs (Intel Xeon).", "the phases, bands and saddle relaxed again in LDA, in our DFT code, with steps from PET-MAD (95 atoms): 6,825 s on 8 vCPUs (Intel Xeon).", "tighter LDA relaxations of the phases in our DFT code (95 atoms): 304 s on 8 vCPUs (Intel Xeon).", "LDA single points in our DFT code, with a search for lower electronic states (95 atoms): 85 s on 16 vCPUs (AMD EPYC).", "HSE06 single points in our DFT code, with a search for lower electronic states, 2 runs (95 atoms): 79 to 83 s each on one H100.", "r²SCAN+rVV10 single points in our DFT code, with a search for lower electronic states and Berry phases (95 atoms): 2,472 s on 16 vCPUs (Intel Xeon).", "r²SCAN single points in our DFT code, with a search for lower electronic states and Berry phases (95 atoms): 2,580 s on 16 vCPUs (AMD EPYC).", "PBEsol single points in our DFT code, with a search for lower electronic states and Berry phases (95 atoms): 648 s on 16 vCPUs (Intel Xeon).", "LDA single points in our DFT code, with a search for lower electronic states and Berry phases (95 atoms): 470 s on 16 vCPUs (AMD EPYC).", "r²SCAN+rVV10 single points in our DFT code, with a search for lower electronic states (95 atoms): 252 s on 16 vCPUs (Intel Xeon)."]}